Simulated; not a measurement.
{"material": "amorphous SiO₂/largely crystalline HfO₂ with an oxide layer of 50% Pr and 50% Zr", "family": "dipole layers between amorphous silica and largely crystalline hafnia", "design": {"dopant": "Zr", "codopant": "Pr", "share": 50}, "added_cations_1e14_per_cm2": {"Pr": 3.63, "Zr": 3.63}, "method": "Learned potentials made this structure. NEP89 quenched the two films, and PET-MAD relaxed them, and then, with every mass set to 25 u, melted the middle of the stack at 5000 K, held it at 3200 K for 4.5 ps, cooled it to 1400 K in 9 ps and then to 100 K, and relaxed it. r²SCAN in our DFT code at 500 eV (PAW, Γ point, dipole correction) then relaxed it for up to 12 steps, towards 0.12 eV/Å. Atoms tagged 0 stayed where the potentials put them, and those tagged 2 moved as one body. The undoped stacks' and crystalline oxides' values were calculated beforehand in our DFT code, with the same PAW files. A threshold shift is the vacuum step of a blank, which is the same stack with a layer of HfO₂, less this stack's. The learned potential is poor for open 4f shells, so it melted La in place of Pr, and only the DFT relaxation tells the two apart. There Pr is trivalent, with its 4f electrons held in the core, so their levels are left out of the gap.", "check_against_measurements": "This method missed its check: for six elements, differences between mean shifts were 0.32 V off, where 0.25 was allowed and predicting no change gives 0.44. That supports a large change's direction, and not its size. The other quantities are unchecked. No measured shift was compared for Pr. No measured shift was compared for Zr.", "limits": "There is no silicon channel, gate metal or fixed charge, and the layer was put at the interface by hand. The potentials have no explicit long-range electrostatics. PET-MAD's energies favour large dipoles more than r²SCAN's do, so it probably exaggerates differences between layers. The slab's free faces can set its gap. The melt's height is fixed by an assumed volume for each oxide, which the added thickness mostly repeats.", "note": "This is one small glass. Its step scatters from glass to glass by 0.6 to 1.2 V, depending on the layer, so only the mean of many is a prediction. A state's shares are as our DFT code divides it among the atoms, and another division would give other shares.", "caution": "Some of these results are doubtful; see the notes after them.", "zero_of_the_shifts": "The blank only adds HfO₂ to HfO₂, which should shift nothing, yet its vacuum step lies 0.26 ± 0.05 V from that of the stack with no layer, for an unknown cause. So the zero of these shifts is unsure by about that much, and those from the blank were mostly more negative than the measured ones.", "threshold_shift_of_all_cells_V": {"mean": -0.477, "standard_error": 0.066, "cells": 127, "mean_from_the_stack_with_no_layer": -0.214}, "r2SCAN": {"vacuum_step_hafnia_less_silica_eV": -0.643, "slab_gap_eV": 4.209, "highest_filled_state_shares": {"O": 0.95, "Si": 0.0, "Hf": 0.04, "Pr": 0.0, "Zr": 0.0}, "lowest_empty_state_shares": {"O": 0.39, "Si": 0.0, "Hf": 0.61, "Pr": 0.0, "Zr": 0.0}, "threshold_shift_V": -1.302, "largest_force_left_eV_per_angstrom": 0.097, "dopants": {"Pr": {"effective_coordination_number": 5.81, "oxygen_bond_angstrom": 2.438, "share_of_its_oxygens_on_Si": 0.32, "share_of_its_oxygens_on_Hf": 0.63}, "Zr": {"effective_coordination_number": 5.39, "oxygen_bond_angstrom": 2.087, "share_of_its_oxygens_on_Si": 0.38, "share_of_its_oxygens_on_Hf": 0.52}}, "Si_O_Si_bridges": 41, "oxygens_on_one_Si": 13, "O_O_bonds": 0}, "structure_from_the_learned_potentials": {"cell_angstrom": [10.5, 10.5, 29.0], "elements": "O O O O O Si Si O Si Si Si Si O O O O O O Si O O O Si O Si Si O Si Si O O O O O O Si O O O O Si O O O O Si Si Si O O O Si Si Si O O O O O O O Si O O O Si O O Si Si O O Hf Hf O Hf Hf O Hf O O O O O Hf O O O O Hf O O Hf Hf Hf Hf Hf O Hf O O Hf Hf O O O O O O O O Hf O O Hf O Hf O O O O O Hf O O Hf O O O O O Hf O O O O Hf O Hf O O O Hf O O O O Pr Zr O Pr O O O O O Zr Zr Pr Pr O O O O Zr O", "tags": "1110001010101101001111000100110001011100111010110101001111011100011100002121211222111211111221211111222121112222222222212111111221222111211212221111111111111111111111", "positions_angstrom": [[7.52, 0.284, 10.234], [9.493, 6.68, 12.854], [2.931, 6.975, 13.26], [3.056, 2.138, 5.264], [9.836, 2.84, 7.556], [6.588, 8.017, 8.513], [1.521, 3.794, 11.4], [6.633, 6.939, 7.309], [2.784, 8.24, 9.326], [5.746, 5.693, 6.821], [8.689, 5.531, 11.98], [9.728, 3.36, 6.002], [9.649, 9.617, 10.348], [3.737, 1.075, 11.205], [7.892, 8.933, 8.359], [3.079, 3.56, 11.105], [4.562, 0.267, 6.431], [6.863, 2.815, 7.496], [6.632, 7.587, 11.65], [5.206, 2.849, 12.562], [8.652, 4.129, 12.703], [6.478, 7.568, 10.058], [1.737, 2.535, 6.097], [1.404, 1.349, 7.174], [3.181, 6.99, 6.677], [0.18, 5.101, 9.968], [0.522, 5.616, 8.506], [4.098, 9.515, 7.298], [0.703, 10.051, 10.326], [1.329, 10.45, 11.768], [2.936, 9.624, 8.449], [5.341, 8.984, 8.187], [10.031, 4.957, 6.127], [1.282, 8.59, 9.836], [1.696, 6.51, 6.275], [2.773, 0.378, 12.338], [3.587, 7.936, 10.686], [5.139, 10.054, 15.345], [3.284, 7.019, 8.311], [5.412, 4.876, 8.182], [4.399, 2.595, 11.187], [0.788, 0.97, 9.531], [5.33, 7.767, 12.537], [1.871, 3.975, 6.866], [3.005, 3.406, 15.723], [6.883, 3.196, 5.902], [3.713, 7.96, 12.303], [3.663, 4.7, 16.39], [3.531, 8.483, 6.175], [0.516, 3.496, 10.09], [0.426, 2.668, 5.142], [8.826, 8.094, 13.449], [5.512, 3.273, 8.297], [0.095, 1.511, 8.129], [1.208, 5.447, 11.224], [7.845, 8.731, 12.126], [7.164, 6.109, 12.053], [4.406, 4.459, 17.857], [6.562, 4.777, 5.772], [6.248, 0.239, 12.6], [0.139, 1.095, 14.835], [8.608, 10.098, 9.192], [9.449, 0.382, 8.031], [4.343, 6.039, 6.096], [8.344, 2.953, 5.294], [7.641, 0.159, 11.872], [5.333, 2.836, 9.855], [7.922, 6.72, 18.567], [0.892, 5.282, 6.967], [4.426, 1.811, 6.055], [4.299, 2.592, 7.478], [5.72, 2.302, 5.206], [7.52, 1.824, 23.428], [0.404, 2.812, 19.708], [2.268, 0.681, 23.848], [0.685, 8.315, 19.767], [4.02, 1.831, 23.428], [0.224, 3.732, 15.319], [2.339, 0.365, 18.456], [2.264, 5.934, 23.856], [0.517, 3.084, 21.849], [9.268, 8.374, 23.797], [2.477, 7.161, 19.432], [7.266, 5.442, 16.269], [4.094, 2.965, 19.592], [5.772, 0.68, 23.851], [0.185, 4.105, 18.045], [10.096, 8.956, 13.813], [2.362, 9.596, 20.217], [7.656, 2.729, 19.701], [5.586, 6.977, 19.658], [0.515, 5.61, 22.041], [4.015, 7.084, 23.426], [4.101, 8.354, 19.722], [9.268, 9.742, 22.319], [6.256, 5.51, 18.297], [7.292, 8.201, 19.769], [5.805, 4.326, 20.097], [9.072, 4.404, 16.614], [10.488, 6.712, 18.982], [9.265, 5.932, 23.858], [0.517, 1.827, 23.429], [5.769, 9.745, 22.323], [5.752, 1.842, 19.579], [5.767, 5.936, 23.855], [0.643, 9.606, 18.256], [7.886, 1.447, 17.922], [5.688, 2.25, 15.303], [7.52, 0.359, 22.03], [5.767, 3.123, 23.803], [9.268, 3.119, 23.811], [2.267, 9.748, 22.319], [2.264, 8.376, 23.792], [0.516, 8.336, 21.839], [7.518, 7.081, 23.428], [0.516, 0.362, 22.033], [9.267, 4.491, 22.336], [7.527, 3.082, 21.85], [5.764, 8.377, 23.798], [9.283, 4.013, 20.31], [4.018, 8.336, 21.839], [7.452, 9.317, 18.111], [1.498, 5.577, 18.566], [2.181, 4.347, 20.022], [3.887, 9.452, 18.048], [9.171, 10.496, 18.334], [5.858, 7.35, 17.015], [7.522, 8.331, 21.841], [4.016, 5.609, 22.042], [9.292, 9.33, 16.514], [4.021, 0.362, 22.035], [5.767, 4.497, 22.333], [2.269, 3.122, 23.803], [7.671, 4.009, 18.182], [9.396, 1.454, 19.888], [3.693, 1.816, 17.91], [0.516, 7.083, 23.425], [2.119, 0.204, 16.277], [0.483, 9.62, 15.546], [9.266, 0.676, 23.849], [9.221, 9.22, 20.077], [7.519, 5.608, 22.042], [2.264, 4.495, 22.332], [4.019, 3.084, 21.846], [9.19, 5.544, 10.433], [2.406, 5.721, 16.747], [0.656, 1.632, 17.839], [1.053, 6.084, 14.517], [9.657, 2.548, 13.753], [0.888, 3.223, 12.744], [4.066, 8.078, 15.748], [7.714, 7.809, 14.55], [9.674, 6.253, 16.072], [8.766, 1.035, 12.578], [2.927, 1.263, 13.675], [5.758, 9.504, 20.237], [7.893, 7.543, 16.59], [4.996, 1.017, 13.992], [5.755, 0.703, 17.379], [6.352, 4.277, 14.297], [1.649, 8.035, 15.542], [3.498, 9.494, 12.83], [2.26, 1.799, 19.947], [8.301, 3.175, 15.138], [1.489, 2.151, 16.007], [4.568, 5.486, 15.328]]}, "structure_after_r2SCAN": {"cell_angstrom": [10.5, 10.5, 29.0], "elements": "O O O O O Si Si O Si Si Si Si O O O O O O Si O O O Si O Si Si O Si Si O O O O O O Si O O O O Si O O O O Si Si Si O O O Si Si Si O O O O O O O Si O O O Si O O Si Si O O Hf Hf O Hf Hf O Hf O O O O O Hf O O O O Hf O O Hf Hf Hf Hf Hf O Hf O O Hf Hf O O O O O O O O Hf O O Hf O Hf O O O O O Hf O O Hf O O O O O Hf O O O O Hf O Hf O O O Hf O O O O Pr Zr O Pr O O O O O Zr Zr Pr Pr O O O O Zr O", "tags": "1110001010101101001111000100110001011100111010110101001111011100011100002121211222111211111221211111222121112222222222212111111221222111211212221111111111111111111111", "positions_angstrom": [[7.553, 0.248, 10.212], [9.612, 6.5, 12.691], [3.093, 6.86, 13.123], [3.056, 2.138, 5.264], [9.836, 2.84, 7.556], [6.588, 8.017, 8.513], [1.633, 3.628, 11.231], [6.633, 6.939, 7.309], [2.82, 8.238, 9.325], [5.746, 5.693, 6.821], [8.728, 5.349, 11.914], [9.728, 3.36, 6.002], [9.681, 9.548, 10.297], [3.75, 1.02, 11.147], [7.892, 8.933, 8.359], [3.215, 3.535, 11.019], [4.562, 0.267, 6.431], [6.863, 2.815, 7.496], [6.728, 7.482, 11.619], [5.306, 2.688, 12.519], [8.711, 3.96, 12.669], [6.515, 7.495, 10.032], [1.737, 2.535, 6.097], [1.404, 1.349, 7.174], [3.181, 6.99, 6.677], [0.212, 4.973, 9.916], [0.522, 5.616, 8.506], [4.098, 9.515, 7.298], [0.728, 10.003, 10.318], [1.354, 10.413, 11.752], [2.936, 9.624, 8.449], [5.341, 8.984, 8.187], [10.031, 4.957, 6.127], [1.33, 8.537, 9.87], [1.696, 6.51, 6.275], [2.804, 0.332, 12.298], [3.708, 7.945, 10.622], [5.326, 9.778, 15.166], [3.284, 7.019, 8.311], [5.412, 4.876, 8.182], [4.483, 2.506, 11.156], [0.799, 0.914, 9.513], [5.443, 7.752, 12.503], [1.871, 3.975, 6.866], [3.337, 3.135, 15.507], [6.883, 3.196, 5.902], [3.833, 7.924, 12.232], [3.958, 4.466, 16.127], [3.531, 8.483, 6.175], [0.682, 3.4, 9.865], [0.426, 2.668, 5.142], [9.036, 7.944, 13.294], [5.512, 3.273, 8.297], [0.095, 1.511, 8.129], [1.213, 5.268, 11.207], [7.979, 8.605, 12.024], [7.223, 5.982, 11.992], [4.696, 4.231, 17.596], [6.562, 4.777, 5.772], [6.286, 0.054, 12.511], [0.36, 0.861, 14.658], [8.632, 10.079, 9.177], [9.449, 0.382, 8.031], [4.343, 6.039, 6.096], [8.344, 2.953, 5.294], [7.697, -0.004, 11.829], [5.417, 2.771, 9.831], [8.263, 6.435, 18.326], [0.892, 5.282, 6.967], [4.426, 1.811, 6.055], [4.299, 2.592, 7.478], [5.72, 2.302, 5.206], [7.883, 1.52, 23.154], [0.745, 2.512, 19.443], [2.63, 0.376, 23.574], [1.042, 8.022, 19.483], [4.382, 1.527, 23.154], [0.512, 3.542, 15.049], [2.68, 0.087, 18.183], [2.627, 5.63, 23.582], [0.88, 2.78, 21.575], [9.63, 8.07, 23.523], [2.851, 6.882, 19.084], [7.568, 5.199, 16.04], [4.44, 2.673, 19.334], [6.135, 0.376, 23.577], [0.567, 3.803, 17.749], [10.365, 8.722, 13.628], [2.712, 9.297, 19.938], [8.001, 2.436, 19.437], [5.945, 6.684, 19.457], [0.878, 5.305, 21.767], [4.378, 6.78, 23.152], [4.46, 8.061, 19.457], [9.631, 9.438, 22.045], [6.569, 5.241, 18.069], [7.642, 7.916, 19.52], [6.135, 4.031, 19.832], [9.386, 4.175, 16.419], [10.854, 6.381, 18.777], [9.628, 5.628, 23.584], [0.88, 1.523, 23.155], [6.132, 9.441, 22.049], [6.101, 1.553, 19.341], [6.13, 5.632, 23.581], [0.99, 9.288, 17.941], [8.234, 1.174, 17.689], [5.986, 1.934, 15.21], [7.883, 0.055, 21.756], [6.13, 2.818, 23.529], [9.631, 2.815, 23.537], [2.629, 9.444, 22.045], [2.627, 8.071, 23.518], [0.879, 8.031, 21.565], [7.881, 6.777, 23.154], [0.879, 0.058, 21.759], [9.63, 4.187, 22.062], [7.89, 2.778, 21.576], [6.126, 8.072, 23.524], [9.647, 3.721, 20.023], [4.381, 8.032, 21.565], [7.771, 9.045, 17.869], [1.865, 5.279, 18.309], [2.54, 4.057, 19.76], [4.219, 9.158, 17.774], [9.514, 10.231, 18.098], [6.142, 7.068, 16.846], [7.885, 8.027, 21.567], [4.379, 5.304, 21.768], [9.579, 9.065, 16.286], [4.384, 0.058, 21.761], [6.13, 4.192, 22.059], [2.632, 2.817, 23.529], [8.001, 3.749, 17.944], [9.742, 1.155, 19.662], [4.064, 1.514, 17.67], [0.878, 6.779, 23.151], [2.432, -0.016, 16.026], [0.785, 9.374, 15.378], [9.629, 0.371, 23.575], [9.589, 8.924, 19.802], [7.882, 5.304, 21.768], [2.627, 4.19, 22.058], [4.382, 2.78, 21.572], [9.193, 5.288, 10.357], [2.688, 5.473, 16.44], [0.954, 1.319, 17.6], [1.243, 5.887, 14.304], [9.854, 2.291, 13.624], [0.994, 2.903, 12.48], [4.317, 7.764, 15.58], [7.919, 7.687, 14.389], [9.938, 6.044, 15.845], [8.845, 0.823, 12.541], [2.985, 1.198, 13.643], [6.106, 9.221, 19.958], [8.184, 7.304, 16.386], [5.081, 0.798, 13.952], [6.096, 0.363, 17.196], [6.633, 3.942, 14.195], [1.907, 7.788, 15.4], [3.54, 9.441, 12.772], [2.601, 1.501, 19.687], [8.585, 2.876, 15.062], [1.777, 1.919, 15.734], [4.866, 5.255, 15.071]]}, "notes_on_the_results": {"known_limit": "Where our DFT code holds a lanthanide's 4f shell in the core, it uses pslibrary's PAW files with an added f projector. That projector was set by agreement with VASP, so a repeat in VASP isn't wholly independent. "}, "run_times": ["melt and quench of 2 cells with the learned potential PET-MAD, 64 runs (166 atoms): 2,256 to 5,454 s each on 4 vCPUs (AMD EPYC, Intel Xeon).", "r²SCAN relaxation in our DFT code, 128 runs (166 atoms): 138 to 1,035 s each on 16 vCPUs (AMD EPYC, Intel Xeon).", "HSE06 single point in our DFT code, 4 runs (166 atoms): 427 to 1,024 s each on 16 vCPUs (AMD EPYC, Intel Xeon)."]}